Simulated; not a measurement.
{"material": "amorphous Al₀.₈La₀.₂O₁.₅ on monolayer WSe₂", "family": "amorphous insulators on monolayer channels", "design": {"channel": "WSe2", "host": "Al", "guest": "La", "share": 0.2, "nitrogen": 0}, "what": "one cell of amorphous Al₀.₈La₀.₂O₁.₅", "formula": "Al37La9O69", "method": "Quenched from the melt with the learned potential PET-MAD, which also gave the vibrations, and relaxed with its cell in r²SCAN (our DFT code). The gap with vibrations is from one snapshot, so its difference from the gap at rest is noisy. A gap is at Γ. It passes over one filled level for every 20 anions, and up to as many empty ones that are spread over fewer than ten atoms. Our DFT code is version 0.2.0, and VASP is version 6.6.1, in our patched build r10. PET-MAD gives forces in two ways, as the gradient of its energy and by a quicker direct prediction, which needn't agree with it. This cell was quenched with the gradient, and the glasses in the method's own check against measurements with the direct forces. The optical permittivity is from r²SCAN in VASP.", "check_against_measurements": {"summary": "This method failed its check, against 20 barriers for holes by photoemission on MoS₂ and WS₂ of one or more layers. A change of insulator was 1.31 eV off (root mean square), where 0.5 was allowed and predicting no change gives 1.28. The values were 1.0 eV off, and the worst, one each of TiO₂ and ZnO, 2.5 eV. Three changes of channel on silica were 0.95 eV off, against 0.57. Six conduction edges by internal photoemission were from 0.4 eV too low to 1.4 eV too high. These figures are from before hydrogen was tethered to the anions in the melt. The channel's gap, which the barrier for electrons subtracts, is unchecked, as are the density, the permittivity and the bonds.", "properties": {}}, "caveats": ["By our own rule, a cell is partly crystallised if its cations' strongest Bragg peak is over half a perfect crystal's. Glassy ones have 0.15 to 0.4 of it, and some lie between.", "The hybrid's gaps of these glasses can miss those of real films by about 2 eV either way. Silica's is 9.9 eV against a measured 8.9 (Afanas'ev and Stesmans, 2000)."], "quench_ps": 13.8, "partly_crystallised": false, "density_g_cm3": 3.753, "optical_permittivity_zz": 2.915, "gap_ev": {"r2scan": 4.487, "hse06": 5.552, "dielectric_dependent_pbe0": 7.195, "dielectric_dependent_pbe0_with_vibrations": 6.826}, "cations": {"Al": {"anions_around": 4.297, "median_bond_angstrom": 1.785}, "La": {"anions_around": 7.667, "median_bond_angstrom": 2.54}}, "largest_force_left_ev_angstrom": 0.021, "structure_from_learned_potential": {"lattice_angstrom": [[11.412, 0.0, 0.0], [0.0, 11.412, 0.0], [0.0, 0.0, 11.412]], "sites_fractional": [["O", 0.9087, 0.0087, 0.8353], ["Al", 0.1841, 0.034, 0.678], ["O", 0.6801, 0.3382, 0.6224], ["O", 0.8883, 0.5634, 0.2619], ["Al", 0.0464, 0.5877, 0.8006], ["O", 0.2599, 0.1117, 0.0527], ["La", 0.0223, 0.7993, 0.0701], ["La", 0.3749, 0.9152, 0.0551], ["Al", 0.434, 0.6391, 0.0382], ["O", 0.9783, 0.4386, 0.0683], ["O", 0.7077, 0.723, 0.2621], ["Al", 0.1918, 0.8011, 0.8552], ["O", 0.0834, 0.6058, 0.417], ["Al", 0.7774, 0.0134, 0.7497], ["O", 0.0381, 0.6343, 0.6551], ["La", 0.2363, 0.3368, 0.1275], ["Al", 0.2474, 0.6603, 0.203], ["Al", 0.9993, 0.4012, 0.9193], ["O", 0.5069, 0.3908, 0.7865], ["Al", 0.4266, 0.4793, 0.2676], ["O", 0.44, 0.6127, 0.6568], ["O", 0.1721, 0.1171, 0.8118], ["O", 0.3485, 0.3, 0.3302], ["O", 0.917, 0.5093, 0.8377], ["O", 0.5136, 0.7604, 0.9861], ["Al", 0.507, 0.9873, 0.7599], ["O", 0.0387, 0.0463, 0.6272], ["O", 0.9333, 0.4408, 0.524], ["Al", 0.0365, 0.9085, 0.3576], ["O", 0.186, 0.8856, 0.9817], ["O", 0.131, 0.4709, 0.8568], ["Al", 0.1333, 0.0717, 0.1326], ["O", 0.4668, 0.8623, 0.6736], ["O", 0.4789, 0.6177, 0.1945], ["O", 0.7037, 0.1467, 0.8274], ["O", 0.7704, 0.1652, 0.0673], ["O", 0.3874, 0.5108, 0.4258], ["Al", 0.6761, 0.2012, 0.6826], ["Al", 0.9288, 0.0993, 0.5333], ["O", 0.8079, 0.7457, 0.8191], ["O", 0.3943, 0.3094, 0.5845], ["Al", 0.3628, 0.7461, 0.6818], ["Al", 0.8435, 0.5047, 0.1158], ["O", 0.0947, 0.8402, 0.4764], ["Al", 0.8416, 0.9598, 0.27], ["Al", 0.1867, 0.7212, 0.446], ["La", 0.7364, 0.4266, 0.4237], ["O", 0.9231, 0.8205, 0.2872], ["O", 0.4782, 0.1132, 0.4427], ["O", 0.8011, 0.1243, 0.6251], ["O", 0.1114, 0.949, 0.2261], ["Al", 0.7982, 0.5993, 0.8681], ["O", 0.5164, 0.8667, 0.231], ["O", 0.0293, 0.0657, 0.0162], ["Al", 0.5914, 0.3539, 0.1581], ["Al", 0.0217, 0.1159, 0.864], ["O", 0.1803, 0.8895, 0.7308], ["O", 0.3071, 0.0609, 0.5932], ["O", 0.4199, 0.0605, 0.2315], ["O", 0.4035, 0.0337, 0.8661], ["Al", 0.297, 0.1418, 0.9042], ["Al", 0.0436, 0.5362, 0.2778], ["O", 0.3036, 0.7134, 0.0738], ["Al", 0.3219, 0.3739, 0.4666], ["Al", 0.887, 0.0687, 0.0665], ["O", 0.0936, 0.6478, 0.1824], ["O", 0.4386, 0.3842, 0.1322], ["O", 0.9182, 0.9962, 0.4134], ["O", 0.5405, 0.1156, 0.672], ["La", 0.6696, 0.7476, 0.6613], ["O", 0.7287, 0.413, 0.1385], ["La", 0.6959, 0.8251, 0.9869], ["O", 0.6162, 0.5416, 0.5528], ["Al", 0.4244, 0.1608, 0.5778], ["Al", 0.559, 0.7253, 0.2762], ["O", 0.11, 0.1988, 0.213], ["La", 0.3156, 0.4639, 0.755], ["O", 0.3331, 0.292, 0.9162], ["O", 0.8447, 0.9244, 0.1032], ["O", 0.0502, 0.3861, 0.3164], ["Al", 0.7504, 0.1754, 0.2284], ["O", 0.4147, 0.5181, 0.949], ["Al", 0.0526, 0.359, 0.4747], ["Al", 0.4799, 0.6004, 0.5075], ["O", 0.9817, 0.2587, 0.8808], ["Al", 0.9715, 0.5869, 0.5276], ["O", 0.5183, 0.7292, 0.4283], ["Al", 0.6485, 0.1528, 0.9727], ["O", 0.1862, 0.3929, 0.5333], ["O", 0.5941, 0.21, 0.232], ["O", 0.7033, 0.0257, 0.2762], ["O", 0.5789, 0.2848, 0.0017], ["Al", 0.9808, 0.2343, 0.2955], ["O", 0.7963, 0.8997, 0.6379], ["O", 0.2909, 0.6974, 0.8066], ["Al", 0.6095, 0.4579, 0.692], ["O", 0.5698, 0.4253, 0.3074], ["O", 0.2698, 0.5104, 0.2292], ["O", 0.8264, 0.274, 0.3171], ["O", 0.588, 0.0216, 0.0456], ["La", 0.3948, 0.9077, 0.4278], ["O", 0.2983, 0.7503, 0.5441], ["O", 0.8042, 0.624, 0.0215], ["Al", 0.5672, 0.0132, 0.2011], ["O", 0.2683, 0.7578, 0.3197], ["O", 0.9078, 0.1013, 0.2199], ["Al", 0.4686, 0.3721, 0.9407], ["O", 0.0039, 0.2128, 0.4543], ["O", 0.847, 0.6677, 0.4823], ["O", 0.6813, 0.5621, 0.7788], ["Al", 0.8377, 0.6965, 0.33], ["O", 0.0566, 0.7248, 0.8713], ["La", 0.9802, 0.8414, 0.6774], ["Al", 0.4549, 0.1885, 0.3119], ["O", 0.6463, 0.9313, 0.8068]]}, "structure_after_r2scan": {"lattice_angstrom": [[11.889, -0.326, 0.29], [-0.326, 11.408, -0.184], [0.29, -0.184, 10.955]], "sites_fractional": [["O", 0.882, 0.0255, 0.8547], ["Al", 0.179, 0.0479, 0.6735], ["O", 0.6793, 0.3398, 0.6105], ["O", 0.8933, 0.5684, 0.2656], ["Al", 0.0559, 0.5954, 0.7983], ["O", 0.2685, 0.1054, 0.0547], ["La", 0.0088, 0.7791, 0.0879], ["La", 0.3833, 0.9102, 0.0381], ["Al", 0.4427, 0.639, 0.038], ["O", 0.9647, 0.4414, 0.0627], ["O", 0.6986, 0.6653, 0.3246], ["Al", 0.1811, 0.835, 0.8682], ["O", 0.0765, 0.6098, 0.4154], ["Al", 0.7705, 0.0223, 0.7474], ["O", 0.0502, 0.6466, 0.6515], ["La", 0.2407, 0.3198, 0.14], ["Al", 0.2509, 0.6554, 0.2113], ["Al", 0.9967, 0.4064, 0.9084], ["O", 0.5102, 0.3867, 0.7881], ["Al", 0.4332, 0.4795, 0.2633], ["O", 0.4038, 0.6143, 0.6648], ["O", 0.1853, 0.142, 0.8052], ["O", 0.3449, 0.2703, 0.3265], ["O", 0.9241, 0.5187, 0.8313], ["O", 0.5241, 0.752, 0.9667], ["Al", 0.512, 0.9884, 0.75], ["O", 0.0297, 0.0763, 0.6535], ["O", 0.9358, 0.4387, 0.5235], ["Al", 0.0203, 0.9083, 0.3654], ["O", 0.1718, 0.899, 0.0148], ["O", 0.1304, 0.4801, 0.8492], ["Al", 0.1311, 0.0487, 0.1087], ["O", 0.4724, 0.8662, 0.6523], ["O", 0.4987, 0.6097, 0.188], ["O", 0.6941, 0.1499, 0.8176], ["O", 0.7756, 0.1621, 0.0536], ["O", 0.3876, 0.4941, 0.4293], ["Al", 0.674, 0.2027, 0.6707], ["Al", 0.929, 0.1097, 0.5385], ["O", 0.8145, 0.7482, 0.8172], ["O", 0.3797, 0.2998, 0.5899], ["Al", 0.3613, 0.7588, 0.6908], ["Al", 0.8408, 0.5056, 0.1176], ["O", 0.0786, 0.8472, 0.4851], ["Al", 0.8473, 0.9706, 0.263], ["Al", 0.171, 0.7308, 0.4656], ["La", 0.7265, 0.4306, 0.4061], ["O", 0.9018, 0.8201, 0.2968], ["O", 0.4821, 0.1109, 0.4393], ["O", 0.7978, 0.1285, 0.6188], ["O", 0.0834, 0.9428, 0.2243], ["Al", 0.8068, 0.6017, 0.8667], ["O", 0.5688, 0.8475, 0.2152], ["O", 0.0348, 0.0771, 0.9921], ["Al", 0.5924, 0.3466, 0.1584], ["Al", 0.0247, 0.1273, 0.8352], ["O", 0.1453, 0.9181, 0.7492], ["O", 0.3037, 0.0541, 0.5848], ["O", 0.4357, 0.0291, 0.2301], ["O", 0.4044, 0.0359, 0.8558], ["Al", 0.3026, 0.1399, 0.9012], ["Al", 0.0384, 0.5331, 0.2727], ["O", 0.3269, 0.7189, 0.0906], ["Al", 0.3166, 0.3566, 0.464], ["Al", 0.8888, 0.0639, 0.0299], ["O", 0.1077, 0.6338, 0.1742], ["O", 0.4479, 0.3772, 0.1278], ["O", 0.9168, 0.0055, 0.4142], ["O", 0.539, 0.1189, 0.6637], ["La", 0.6754, 0.7461, 0.6575], ["O", 0.7267, 0.4155, 0.1552], ["La", 0.6931, 0.8319, 0.9857], ["O", 0.5981, 0.5451, 0.5655], ["Al", 0.423, 0.1573, 0.5781], ["Al", 0.5708, 0.7123, 0.2854], ["O", 0.1083, 0.1826, 0.2037], ["La", 0.3169, 0.437, 0.7614], ["O", 0.3402, 0.2896, 0.922], ["O", 0.8513, 0.9202, 0.0959], ["O", 0.0553, 0.3848, 0.303], ["Al", 0.7586, 0.1763, 0.2195], ["O", 0.411, 0.5147, 0.95], ["Al", 0.0525, 0.3624, 0.4703], ["Al", 0.4686, 0.5914, 0.5177], ["O", 0.9822, 0.2671, 0.8528], ["Al", 0.9704, 0.5847, 0.5356], ["O", 0.4988, 0.7207, 0.4327], ["Al", 0.6522, 0.1564, 0.9718], ["O", 0.1838, 0.3838, 0.5274], ["O", 0.5985, 0.2, 0.2244], ["O", 0.7117, 0.0291, 0.2755], ["O", 0.5874, 0.2885, 0.996], ["Al", 0.9809, 0.2293, 0.2842], ["O", 0.8036, 0.9045, 0.6362], ["O", 0.3116, 0.7828, 0.8391], ["Al", 0.6148, 0.4542, 0.6954], ["O", 0.5588, 0.4122, 0.3125], ["O", 0.2875, 0.5095, 0.2279], ["O", 0.8315, 0.2786, 0.3138], ["O", 0.5941, 0.0188, 0.0373], ["La", 0.3943, 0.8995, 0.437], ["O", 0.2734, 0.7709, 0.5696], ["O", 0.8106, 0.6273, 0.0279], ["Al", 0.5829, 0.0024, 0.2006], ["O", 0.26, 0.7584, 0.3341], ["O", 0.9049, 0.1081, 0.2016], ["Al", 0.4721, 0.3726, 0.951], ["O", 0.0033, 0.2157, 0.4486], ["O", 0.8539, 0.6689, 0.5102], ["O", 0.6927, 0.5589, 0.7805], ["Al", 0.8358, 0.6909, 0.3533], ["O", 0.065, 0.7304, 0.879], ["La", 0.9686, 0.8422, 0.6907], ["Al", 0.4568, 0.1724, 0.303], ["O", 0.6409, 0.9305, 0.7946]]}, "run_times": ["r²SCAN and HSE06 on the channel in our DFT code, 2 runs (3 to 12 atoms): 24 to 45 s each on 16 vCPUs (AMD EPYC, Intel Xeon).", "melt and quench of the film with PET-MAD, 16 runs (147 atoms): 1,744 to 4,597 s each on 4 vCPUs (AMD EPYC).", "relaxation of the sheet on the film with PET-MAD and D3, 16 runs (183 atoms): 332 to 1,284 s each on 4 vCPUs (AMD EPYC, Intel Xeon).", "r²SCAN+rVV10 relaxation of the stack in our DFT code, 16 runs (183 atoms): 75 to 188 s each on 16 vCPUs (AMD EPYC, Intel Xeon).", "melt, quench and vibrations of the glass with PET-MAD, on its energy's gradient, 6 runs (115 atoms): 4,424 to 4,764 s each on 4 vCPUs (AMD EPYC).", "r²SCAN relaxation of the glass in our DFT code, 6 runs (115 atoms): 152 to 346 s each on 16 vCPUs (Intel Xeon).", "levels of the glass in our DFT code, once with HSE06 and twice with dielectric-dependent PBE0, 6 runs (115 atoms): 181 to 581 s each on 16 vCPUs (AMD EPYC, Intel Xeon)."]}